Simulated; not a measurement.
{"material": "amorphous Ge₂₃As₇Se₃₉S₃₁", "nominal_atomic_percent": {"As": 7.0, "Ge": 23.0, "S": 31.0, "Se": 39.0}, "how_its_cells_were_made": "A learned potential (a NEP) cooled 6 melts of about 100 atoms (starting temperature 1200 K) at 0.7 K/ps, under 0.3 GPa, and another, PET-MAD, annealed them. VASP, in r²SCAN+rVV10 without spin, then relaxed each glass's atoms and volume at 0 K. The melts were cooled under a load, which was chosen to bring six trial glasses near their measured densities. So fast a quench leaves more disorder than a real glass has, and the composition may really crystallise or unmix.", "cell": "Number 1 of 6. One cell's values scatter about the glass's.", "atoms_in_the_cell": {"As": 6, "Ge": 23, "S": 31, "Se": 39}, "structure": {"method": "A learned potential's quench, last relaxed in r²SCAN+rVV10 by our DFT code.", "cubic_cell_side_angstrom": 14.212, "positions_angstrom": {"As": [[13.17, 11.42, 6.47], [1.61, 8.5, 7.16], [10.47, 12.2, 4.78], [13.24, 6.68, 2.75], [5.47, 13.72, 11.76], [9.56, 5.34, 11.95]], "Ge": [[11.31, 4.41, 6.72], [11.07, 8.75, 11.58], [7.71, 3.72, 0.39], [8.08, 4.35, 8.17], [1.86, 6.43, 0.31], [0.18, 5.91, 5.93], [4.43, 7.65, 2.36], [7.48, 9.26, 1.68], [4.03, 12.93, 6.84], [3.05, 2.7, 10.72], [0.92, 13.68, 5.66], [10.24, 13.81, 2.05], [14.06, 9.27, 9.87], [5.96, 10.09, 10.83], [4.96, 5.27, 9.45], [5.2, 10.58, 4.16], [6.19, 10.57, 7.37], [0.61, 1.2, 11.64], [4.16, 4.33, 1.7], [8.78, 0.27, 12.79], [13.09, 11.88, 11.89], [12.21, 0.69, 13.66], [12.85, 6.34, 13.34]], "S": [[1.31, 7.72, 9.28], [5.81, 13.93, 7.76], [6.62, 7.54, 2.79], [13.07, 13.71, 6.52], [13.99, 4.91, 3.98], [2.22, 14.04, 7.46], [3.78, 5.78, 3.34], [10.19, 4.91, 8.59], [10.78, 2.4, 5.85], [0.83, 7.69, 1.85], [4.53, 2.51, 2.94], [7.89, 2.16, 7.67], [9.24, 5.33, 14.21], [9.22, 7.51, 11.29], [1.7, 1.11, 4.36], [7.33, 9.76, 9.09], [13.81, 2.18, 13.36], [11.89, 8.33, 13.62], [7.18, 8.55, 13.8], [4.56, 2.05, 9.21], [4.74, 7.42, 8.85], [5.82, 4.92, 0.31], [3.99, 10.84, 7.62], [7.03, 4.78, 10.1], [2.23, 4.23, 0.59], [0.75, 6.48, 12.59], [5.49, 12.78, 13.85], [0.34, 10.18, 11.87], [0.93, 2.68, 9.99], [12.18, 8.12, 9.76], [6.32, 9.25, 5.61]], "Se": [[4.42, 8.25, 10.88], [9.97, 1.43, 7.65], [11.89, 12.33, 2.86], [7.76, 13.24, 11.04], [13.22, 12.77, 14.1], [1.25, 0.85, 2.19], [6.41, 3.35, 3.79], [9.63, 9.95, 4.41], [3.7, 4.87, 11.41], [11.19, 1.64, 1.36], [4.21, 3.73, 7.79], [10.83, 0.76, 11.74], [4.39, 11.86, 10.72], [0.36, 11.11, 8.44], [13.61, 8.13, 6.11], [7.27, 12.61, 6.77], [13.85, 13.64, 10.42], [8.94, 13.92, 4.0], [2.44, 6.34, 6.36], [10.69, 5.92, 4.96], [9.81, 9.3, 2.17], [7.33, 2.16, 12.84], [8.18, 2.6, 2.44], [0.81, 11.46, 4.89], [8.98, 7.09, 6.05], [6.55, 11.31, 2.36], [11.91, 4.97, 11.7], [2.68, 13.47, 1.32], [2.85, 1.09, 12.44], [8.99, 12.87, 0.29], [3.86, 7.67, 0.03], [4.3, 12.78, 4.52], [13.52, 4.46, 7.57], [4.92, 0.19, 0.97], [3.29, 9.4, 3.46], [7.58, 10.38, 12.58], [12.66, 5.06, 1.09], [10.84, 11.15, 11.43], [7.19, 5.58, 6.31]]}}, "density": {"method": "The volume that VASP's r²SCAN+rVV10 gave after the learned potential's quench.", "known_error": "It was about 4% under the measured density in 32 chalcogenide glasses and films.", "g_per_cm3": 3.58}, "thermal_conductivity": {"method": "Calculated by the harmonic theory of Allen and Feldman, in r²SCAN+rVV10 without spin, by our plane-wave PAW DFT code. That relaxed the cell's atoms again at its volume, to 0.003 eV/Å, and found its force constants by perturbation theory, at 300 eV and Γ. They were interpolated to 4×4×4 wavevectors, with the long-ranged forces of the Born charges. A mode's diffusivity sums its couplings to the others by the heat flux, and we gave that sum's delta function a Gaussian's standard deviation of 0.51 meV, which is four spacings of the lower half of the modes. The modes have Bose–Einstein statistics, and the structure is frozen at every temperature. Anharmonicity, the long free paths of sound waves, any electrons' heat and a film's interfaces are left out.", "known_error": "It usually reads low, and it failed its check on changes. For about 35 chalcogenide glasses and films at room temperature, it gave a median of about 0.75 of the measured value, and 0.6 to 1.15 for eight in ten. Most bulk selenides read about 0.7, as did Ge₂Sb₂Te₅, the best-measured film, while one laboratory's films and two Te-rich glasses mostly read high. It followed the changes among bulk Ge–Ga–Se glasses, but among like tellurides it did worse than assuming none. Other temperatures are unchecked, and many such glasses soften or crystallise below 600 K.", "at_300_k_w_per_m_k": 0.161, "along_x_y_and_z_at_300_k_w_per_m_k": [0.175, 0.146, 0.161], "by_temperature_w_per_m_k": {"100 K": 0.14, "150 K": 0.151, "200 K": 0.156, "250 K": 0.159, "300 K": 0.161, "400 K": 0.162, "500 K": 0.163, "600 K": 0.164}}, "dielectric_response": {"method": "Perturbation theory in r²SCAN+rVV10 by our DFT code, on one shifted k-point, with the ions' part from the harmonic modes at Γ. One soft mode can dominate that part in a cell.", "known_error": "These weren't checked against measurements, and defect levels in a quenched cell's gap can inflate them. In 99 chalcogenide cells the electronic constant was a median 6% above that of a method in VASP, and the static one 9%.", "electronic_dielectric_constant": 5.6, "static_dielectric_constant": 7.45, "mean_born_charges_e": {"As": 1.72, "Ge": 2.51, "S": -1.25, "Se": -0.74}}, "run_times": ["r²SCAN+rVV10 relaxation, perturbation theory with a field and Allen–Feldman sums in our DFT code (99 atoms): 794 s on 16 vCPUs (AMD EPYC)."]}